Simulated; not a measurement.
{"formula": "Zr3Sn2Se8", "space_group": "C2/m", "property": "refractive index and optical absorption", "method": {"name": "r²SCAN+rVV10 by independent particles, moved to HSE06's gap, without excitons, local fields, phonons or spin–orbit coupling", "program": "dft", "known_error": "In our tests on 54 crystals with direct gaps over 1.2 eV, it missed the refractive index measured below the gap by 3% on average, while Abbe numbers were about a quarter too high, and absorption near the edge was often only half the measured."}, "notes": ["Coordinates of k are in the reciprocal axes of the conventional cell."], "caution": "The crystal's structure or ground state is in some doubt; see the notes after the results.", "structure": {"cell": {"a": 14.494, "b": 7.68, "c": 6.749, "beta": 107.25}, "sites": [["Zr", "2a", 0, 0, 0], ["Zr", "4h", 0, 0.2623, 0.5], ["Sn", "4i", 0.2513, 0, 0.8341], ["Se", "4i", 0.1093, 0, 0.3982], ["Se", "4i", 0.3835, 0, 0.5614], ["Se", "8j", 0.1119, 0.2426, 0.9013]], "relaxed_in": "r²SCAN+rVV10", "starting_structure": "a calculated one from the Alexandria database"}, "values": {"refractive_index_at_long_wavelengths": 3.52, "electronic_permittivity": 12.4, "refractive_index_at_589_nm": 3.95, "refractive_index_at_589_nm_by_polarisation": {"at 11° from a": 3.93, "along b": 3.86, "at 29° from c": 4.12}, "birefringence_at_long_wavelengths": 0.435, "birefringence_at_589_nm": 0.255, "abbe_number": null, "onset_of_direct_absorption_at_1_per_μm_eV": 1.25, "onset_above_band_gap_eV": 0.35, "onset_of_direct_absorption_at_10_per_μm_eV": 1.61, "direct_absorption_at_589_nm_per_μm": 30, "efficiency_of_an_ideal_solar_cell_0.5_μm_thick_by_direct_absorption_percent": 21.1}, "ground_state": {"method": "r²SCAN+rVV10", "program": "dft", "energy_above_hull_meV_per_atom": 82, "magnetic_order": "none"}, "notes_on_the_results": {"notes": ["Every transition is moved up by 0.34 eV, which makes the least direct gap 1.22 eV, as in HSE06. The band gap in HSE06 is 0.90 eV, and without phonons nothing is absorbed between the two.", "The transition across r²SCAN+rVV10's least direct gap, at a point near k = (0.18, 0.01, 0.21), is weak: its Kane energy 2|p|²/m is 0.77 eV, as a mean over polarisations. The first transition at that point whose mean Kane energy is 1 eV or more lies 0.56 eV higher.", "Some polarisation reaches 1 per μm at 1.22 eV, and at 1.36 eV all of them do, a spread of 0.14 eV. The first polarisation lies at 29° from a and the last along b, 90° apart.", "Up to 8 eV, the mean ε₂, smoothed by 0.1 eV, has peaks of 14 at 2.6 eV and 9.4 at 5.4 eV.", "Light of 589 nm lies above the direct gap, so the index there is the real part of a complex one, which we haven't tested and which can change fast with the wavelength. The mean index doesn't rise from 656 nm to 486, where it is 4.05 and 3.74, so it has no Abbe number.", "Sunlight (AM1.5G) offers 52.1 mA/cm² above the band gap of 0.90 eV, of which a film 500 nm thick on a mirror, with no reflection at its front, absorbs 38.0 by direct transitions. With only the radiative loss of a perfect absorber with that gap, a film's efficiency would be 21.1%. With so indirect a gap a real film also absorbs with a phonon's help, as silicon does, and could be far more efficient.", "The onsets share the error of HSE06's gap. In our tests on 27 semiconductors to which it gave under 1 eV, HSE06 missed the measured gap by 0.2 eV on average.", "The remaining notes are on the crystal's structure and ground state.", "At its size, the gap in r²SCAN+rVV10 is typically 20 to 40% too narrow, by our tests, and can be under half the real one."]}, "run_times": {"this_property": ["HSE06 single point with band energies (13 atoms, 48 k-points, bands at 6 k-points): 33 s on 16 vCPUs (AMD EPYC).", "r²SCAN+rVV10 single point with independent-particle optics (13 atoms, 100 k-points, 176 bands, k·p interpolation between the k-points): 32 s on 16 vCPUs (AMD EPYC).", "r²SCAN+rVV10 single point with independent-particle optics (13 atoms, 100 k-points, 1 k-point for the optics, 36 empty bands): 23 s on 16 vCPUs (AMD EPYC).", "Together these used 23 vCPU-minutes."]}}